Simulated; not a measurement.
{"formula": "Zn3P2S8", "space_group": "P-4n2", "property": "refractive index and optical absorption", "method": {"name": "r²SCAN by independent particles, moved to HSE06's gap, without excitons, local fields, phonons or spin–orbit coupling", "program": "dft", "known_error": "In our tests on 54 crystals with direct gaps over 1.2 eV, it missed the refractive index measured below the gap by 3% on average, while Abbe numbers were about a quarter too high, and absorption near the edge was often only half the measured."}, "notes": ["The onsets share the error of HSE06's gap. In our tests on 150 semiconductors to which it gave 1 to 4 eV, HSE06 missed the measured gap by 0.3 eV on average, and was up to about 1 eV too narrow in ionic ones.", "The remaining notes are on the crystal's structure and ground state.", "The gap in r²SCAN is typically 20 to 30% too narrow, by our tests."], "values": {"refractive_index_at_long_wavelengths": 2.3, "electronic_permittivity": 5.31, "refractive_index_at_589_nm": 2.4, "refractive_index_at_589_nm_by_polarisation": {"across c": 2.41, "along c": 2.37}, "birefringence_at_long_wavelengths": 0.039, "birefringence_at_589_nm": 0.035, "abbe_number": 19, "onset_of_direct_absorption_at_1_per_μm_eV": 3.9, "onset_above_band_gap_eV": 0.44, "onset_of_direct_absorption_at_10_per_μm_eV": 4.58, "direct_absorption_at_589_nm_per_μm": 0, "efficiency_of_an_ideal_solar_cell_0.5_μm_thick_by_direct_absorption_percent": 0.1}, "structure": {"cell": {"a": 7.832, "c": 9.1}, "sites": [["Zn", "2a", 0, 0, 0], ["Zn", "4h", 0, 0.5, 0.0156], ["P", "4f", 0.2423, 0.2577, 0.25], ["S", "8i", 0.0234, 0.7485, 0.8621], ["S", "8i", 0.0313, 0.2369, 0.375]], "relaxed_in": "r²SCAN", "starting_structure": "a measured one from the Crystallography Open Database"}, "ground_state": {"method": "r²SCAN", "program": "dft", "energy_above_hull_meV_per_atom": 0, "magnetic_order": "none"}, "notes_on_the_results": {"notes": ["Every transition is moved up by 0.74 eV, which makes the least direct gap 3.46 eV, as in HSE06. That is also its band gap.", "The transition across r²SCAN's least direct gap, at Γ, is forbidden or nearly so: its Kane energy 2|p|²/m is under 0.01 eV. The first transition at that point whose mean Kane energy is 1 eV or more lies 0.88 eV higher.", "Direct absorption that is under 1 per μm, but can still matter in a thick piece, begins at the least direct gap of 3.46 eV.", "Some polarisation reaches 1 per μm at 3.87 eV, and at 4.07 eV all of them do, a spread of 0.20 eV. By axis, it is first reached at 4.07 eV across c and 3.87 eV along c.", "Up to 10 eV, the mean ε₂, smoothed, has peaks of 11 at 5.8 eV, 8.8 at 6.6 eV and 6.9 at 8.8 eV."]}, "run_times": {"this_property": ["HSE06 single point with band energies (26 atoms, 3×3×3 k-mesh, bands at 1 k-point): 2.5 min on 16 vCPUs (AMD EPYC).", "r²SCAN single point with independent-particle optics, 2 runs (26 atoms, 36 k-points): 24 s (1 k-point for the optics, 49 empty bands) and 5.9 min (105 empty bands) on 4 vCPUs (AMD EPYC).", "Together these used 65 vCPU-minutes."]}}